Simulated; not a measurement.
{"formula": "Sc5ZrSn3", "space_group": "P6_3/mcm", "property": "plasma frequency and Fermi velocity", "method": {"name": "r²SCAN", "program": "The DFT code and BoltzTraP2 26.3.1", "known_error": "In our tests on 28 metals, its plasma frequencies missed the measured ones by 13% in the median and were mostly too high, most of all in the magnets Fe and FeSn, at 1.7 and 2.6 times the measured."}, "notes": ["BoltzTraP2 interpolated the bands from 2002 irreducible k-points. The sums over the Fermi surface are at 300 K, without spin–orbit coupling. The plasma frequency is Drude's, unscreened. All electrons are taken to have one mean free path λ, which isn't calculated. Correlations that make electrons heavier are left out.", "These are the figures of the magnetic order that is given, and can change much with that order.", "The remaining notes are on the crystal's structure and ground state.", "r²SCAN can give a metal moments that are too large, or that the real one lacks, and can choose the wrong order."], "structure": {"cell": {"a": 8.721, "c": 6.127}, "sites": [["Sc", "4d", "1/3", "2/3", 0], ["Sc", "6g", 0.3323, 0, 0.25], ["Zr", "2b", 0, 0, 0], ["Sn", "6g", 0.6669, 0, 0.25]], "relaxed_in": "r²SCAN", "starting_structure": "a calculated one from the Alexandria database"}, "values": {"plasma_frequency_eV": 2.64, "rms_fermi_velocity_1e5_m_per_s": 3.09, "resistivity_times_mean_free_path_1e-16_ohm_m2": 23.2, "lowest_plasma_frequency_eV": 1.77, "highest_plasma_frequency_eV": 3.83, "resistivity_times_mean_free_path_along_best_axis_1e-16_ohm_m2": 11.7, "resistivity_times_mean_free_path_along_worst_axis_1e-16_ohm_m2": 45.7, "spin_polarisation_of_current_percent": 4}, "ground_state": {"method": "r²SCAN", "program": "dft", "energy_above_hull_meV_per_atom": 48, "magnetic_order": "ferromagnetic"}, "notes_on_the_results": {"notes": ["The plasma frequency is 1.77 eV in the ab plane and 3.83 along c, with a root mean square of 2.64.", "The resistivity times λ is 45.7 × 10⁻¹⁶ Ω m² in the ab plane and 11.7 along c, with a harmonic mean of 23.2.", "The mean plasma frequency is 1.90 eV for the majority spin and 1.83 eV for the minority spin, which add in squares. In these sums the two spins have 0.36 and 0.27 states per eV and atom, with root-mean-square velocities of 2.94 and 3.28 × 10⁵ m/s. With one relaxation time, the current's spin polarisation is 4%, in favour of the majority spin."]}, "run_times": {"this_property": ["r²SCAN single point with band energies, 15 runs (18 atoms, 288 k-points, spin-polarised): from 62 s (bands at 30 k-points) to 4.0 min (bands at 500 k-points) on 16 vCPUs, summing to 34 min.", "BoltzTraP2, band interpolation and Boltzmann transport, 6 runs (18 atoms): from 4 s (23 bands, 30 irreducible k-points) to 44 s (24 bands, 2,002 irreducible k-points) on 4 vCPUs, summing to 73 s.", "Together these used 9.2 vCPU-hours."]}}